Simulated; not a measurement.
{"formula": "Sr2Rh12Si7", "space_group": "P-6", "property": "optical response and colour of a metal", "method": {"name": "r²SCAN", "program": "dft", "known_error": "In our tests on 21 metals, its reflectance near 633 nm missed the measured one by 4 percentage points in the median, but by 19 to 28 in copper, TiN and AuAl₂, and in an earlier test by 38 in VN."}, "notes": ["The spectrum is that of independent particles, without local fields or spin–orbit coupling. The free electrons' damping isn't calculated, but taken as 0.1 eV. The transitions between bands are smeared by 0.1 eV, and their lifetimes, which would smooth peaks and dips, are left out.", "A reflectance is a flat surface's at normal incidence, and the colour is that of its mirror reflection in daylight. They and ε are means over polarisations. The film is free-standing and has that mean ε, and the sunlight is AM1.5G. The sphere is far smaller than the wavelength, and a value for a range is a mean over photon energy.", "The lowest plasmon is taken as the first energy at which ε₁ rises through zero with an ε₂ under 2, or under 5 if that zero is sharp. The strongest peak of energy loss can lie far higher. Over 8 eV ε₁ often grazes zero, so the plasmon can be many eV wide, and another zero could have counted. Its energy hasn't been tested against measurement."], "structure": {"cell": {"a": 9.698, "c": 3.885}, "sites": [["Sr", "1a", 0, 0, 0], ["Sr", "1d", "1/3", "2/3", 0.5], ["Rh", "3j", 0.1047, 0.3969, 0], ["Rh", "3j", 0.3935, 0.2105, 0], ["Rh", "3k", 0.0513, 0.7705, 0.5], ["Rh", "3k", 0.5442, 0.1096, 0.5], ["Si", "1e", "2/3", "1/3", 0], ["Si", "3j", 0.0632, 0.6236, 0], ["Si", "3k", 0.275, 0.0412, 0.5]], "relaxed_in": "r²SCAN", "starting_structure": "a calculated one from the Alexandria database"}, "values": {"unscreened_plasma_energy_of_free_electrons_eV": 2.05, "least_unscreened_plasma_energy_over_polarisations_eV": 1.74, "polarisation_of_plasmon_and_onset": "along c", "lowest_plasmon_eV": 17.68, "interband_onset_eV": null, "reflectance_percent": {"450 nm": 52, "550 nm": 54, "633 nm": 56, "650 nm": 57}, "permittivity_at_633_nm": {"ε1": -1.6, "ε2": 22}, "interband_ε2": {"0.5 eV": 77, "0.75 eV": 49, "1 eV": 41, "1.25 eV": 37, "1.5 eV": 28, "2 eV": 21, "3 eV": 12, "5 eV": 6.1}, "plasmonic_quality_−ε1/ε2_at_633_nm": 0.08, "colour_CIELAB": {"L*": 79, "a*": 0, "b*": 2, "C*": 2}, "sunlight_absorbed_by_an_opaque_piece_percent": 42, "daylight_through_a_10_nm_film_percent": 23, "width_of_hyperbolic_range_eV": 0.0, "absorption_of_a_small_sphere_in_water_um2_per_um3": {"400 to 700 nm": 16, "700 to 1350 nm": 4.7}, "mean_interband_ε2_from_800_to_2500_nm": 43}, "ground_state": {"method": "r²SCAN", "program": "dft", "energy_above_hull_meV_per_atom": 0, "magnetic_order": "none"}, "notes_on_the_results": {"notes": ["The free electrons' plasma energy is 2.05 eV (1.7 across c and 2.6 along c). The plasmon is given for light polarised along c, where the crystal conducts best. That polarisation's ε₁ first rises through zero at 0.87 eV, but with an ε₂ of 37 that is too damped to count as a plasmon. The lowest zero that is sharp, or has little loss, is the plasmon at 17.68 eV.", "For light polarised along c, the ε₂ of the transitions between bands is already over 1 at 0.3 eV, the lowest energy that is looked at, so no onset is given. A clear window, in which it stays under 1 just above the plasmon, is looked for only where the plasmon lies under 5 eV.", "At 633 nm, depending on the polarisation, it reflects 57% across c and 54% along c, a contrast of 3 points.", "The absorption of a small sphere of it in water has no strong, clear peak between 0.5 and 5 eV, but rises to 64 μm² per μm³ by 5 eV. The sphere's plasmon needs ε₁ near −3.5 and a small ε₂.", "From 5.33 eV to 6.26 eV, ε₁ is negative for one polarisation and positive for another, and that is the widest of several such stretches. But to count as hyperbolic it has to be larger in size than ε₂ in both, and no such range is 0.05 eV wide. Within that stretch it comes nearest at 6.04 eV, where ε is 1.0 + 5.8i across c and −0.31 + 5.3i along c."]}, "run_times": {"this_property": ["r²SCAN single point with independent-particle optics (21 atoms, 275 k-points, 166 empty bands, k·p interpolation between the k-points): 9.6 min on one H100 GPU."]}}